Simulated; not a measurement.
{"formula": "FrSbCl4", "space_group": "C2/m", "property": "Mössbauer parameters", "of": {"nucleus": "121Sb"}, "method": {"name": "r²SCAN+rVV10", "program": "dft", "known_error": "In our tests its isomer shifts missed 16 measured ones by 0.5 mm/s on average, and its quadrupole couplings missed 83 measured ones of various elements, three of them Sb's, by 10% in the median."}, "notes": ["The parameters are for atoms at rest. Velocities are for the γ ray of 37.13 keV. The coupling is eQVzz, for the ground level's tabulated quadrupole moment Q of −543 mb (Stone, IAEA, INDC(NDS)-0833, 2021).", "The isomer shift is against InSb, from the density at the nucleus by a straight line that is fitted to the measured shifts of 16 sites. In our tests that line put InSb itself at +0.47 mm/s, and not at zero. How well it ranks similar crystals hasn't been tested.", "Spin–orbit coupling is left out, which can move the gradients at and beside Sb. In our tests it moved some heavy elements' by next to nothing, and Bi's in Bi₂Se₃ by over half.", "The remaining notes are on the crystal's structure and ground state.", "Nearly all the compounds of Fr from which the hull is built are copies of like elements' compounds, so a missing competing phase is likelier than usual.", "The gap of a halide in r²SCAN+rVV10 is typically 25 to 35% too narrow, by our tests.", "With spin–orbit coupling a gap in r²SCAN+rVV10 is usually too narrow, so it needn't be nearer the real one than the gap without."], "structure": {"cell": {"a": 12.494, "b": 7.359, "c": 8.969, "beta": 115.16}, "sites": [["Fr", "4i", 0.1157, 0, 0.3702], ["Sb", "4i", 0.3852, 0, 0.1072], ["Cl", "4g", 0, 0.2431, 0], ["Cl", "4i", 0.4274, 0, 0.6508], ["Cl", "8j", 0.1788, 0.2469, 0.7577]], "relaxed_in": "r²SCAN+rVV10", "starting_structure": "a guess, made by putting other elements into another crystal's structure, with its cell estimated from like compounds, by learned potentials and a fit to DFT's volumes"}, "values": {"sites": {"Sb": {"isomer_shift_mm_per_s": -8.13, "quadrupole_coupling_mm_per_s": 6.1, "Vzz_1e21_V_per_m2": -13.9, "asymmetry": 0.07, "Vzz_axis": "at 26° to its shortest bond (to Cl)"}}}, "ground_state": {"method": "r²SCAN+rVV10", "program": "dft", "energy_above_hull_meV_per_atom": 11, "magnetic_order": "none"}, "notes_on_the_results": {"notes": ["By Löwdin's projections, Sb's valence shell holds 1.90 s and 1.99 p electrons, of which the p orbital along the axis of Vzz holds 0.72 electrons, and the two across it 0.63 each on average. These counts move charge from anions to cations, so they compare only between sites with like neighbours, and to about 0.03 electron. In our tests an imbalance of under 0.2 electron followed the gradient poorly. In a few test crystals an s electron was worth about −19 mm/s of shift, and a p electron +1."]}, "run_times": {"this_property": ["r²SCAN+rVV10 single point with electric field gradients (12 atoms, 100 k-points): 21 s on 16 vCPUs (Intel Xeon).", "r²SCAN+rVV10 single point (12 atoms, 100 k-points): 22 s on 16 vCPUs (Intel Xeon).", "Together these used 11 vCPU-minutes."]}}